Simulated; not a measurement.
{"series": "CF3CCHC(CF2)O*, on the clean faces of conductors", "what_changes": "the face", "about": "These values are gathered from the members' own records, and the series may have further members that aren't given here. A pair of members is compared in the methods that have both. The methods disagree on it if two put it in opposite orders, each by more than any stated margin, and it's otherwise too close to tell if one is within that margin. Signs are counted likewise. A percentage is null where the mean size is within the margin. Agreement between methods doesn't show that they're right.", "quantities": [{"quantity": "the energy of H2O(g) + 5 CH4(g) + 5 HF(g) → CF3CCHC(CF2)O* + 13 H2(g), in eV", "methods_and_checks": ["Plane-wave PAW DFT. rev-vdW-DF2 made the structures and vibrations, from starts that learned potentials proposed, and r²SCAN+rVV10, optB88-vdW and RPBE are single points on those structures. optB88-vdW is close kin to rev-vdW-DF2, so their agreement shows little, and RPBE has no dispersion, so it binds large fragments too weakly. A star marks what is adsorbed. Each fragment is alone in its cell on a clean face, where a film that grows is crowded and rough. Energies are electronic, with no zero-point energy unless they say so. Against 9 binding energies of H, O and small molecules on Ru, Rh and Ir, derived from measurements, the mean absolute error was 0.33 eV (29% of the mean size) in rev-vdW-DF2, 0.49 (43%) in r²SCAN+rVV10, 0.33 (29%) in optB88-vdW and 0.29 (25%) in RPBE. In rev-vdW-DF2, all of them were too strong. RPBE's error is mostly that of NH₃ and two alkanes, which it binds too weakly or not at all. In rev-vdW-DF2, 7 differences between them of over 0.2 eV (0.61 on average) were 25% off, and 100% had the right sign. So rev-vdW-DF2 missed our pass mark (0.2 eV and 25%, with differences under 50% off and 85% right in sign). Trends between faces are barely tested. No measured case had a halogen, a precursor or a large ligand, or was on Mo or a compound."], "members": [{"member": "θ-CuAl₂(001)", "rev-vdW-DF2": 6.88, "r²SCAN+rVV10": 7.62, "optB88-vdW": 6.47, "RPBE": 9.51}, {"member": "θ-CuAl₂(101)", "rev-vdW-DF2": 8.05, "r²SCAN+rVV10": 8.66, "optB88-vdW": 7.62, "RPBE": 10.97}], "agreement": {"margin": 0.05, "all methods but RPBE": {"on_each_member's_sign": {"agree": 2, "disagree": 0}, "on_each_pair's_order": {"agree": 1, "disagree": 0}}, "all methods": {"on_each_member's_sign": {"agree": 2, "disagree": 0}, "on_each_pair's_order": {"agree": 1, "disagree": 0}}, "r²SCAN+rVV10 against rev-vdW-DF2": {"on_each_member's_sign": {"agree": 2, "disagree": 0}, "on_each_pair's_order": {"agree": 1, "disagree": 0}, "mean_difference": 0.675, "mean_absolute_difference_as_percent_of_the_mean_size": 9.0, "mean_absolute_difference_in_changes_between_members_as_percent_of_their_mean_size": 11.1}, "optB88-vdW against rev-vdW-DF2": {"on_each_member's_sign": {"agree": 2, "disagree": 0}, "on_each_pair's_order": {"agree": 1, "disagree": 0}, "mean_difference": -0.42, "mean_absolute_difference_as_percent_of_the_mean_size": 5.6, "mean_absolute_difference_in_changes_between_members_as_percent_of_their_mean_size": 1.7}, "RPBE against rev-vdW-DF2": {"on_each_member's_sign": {"agree": 2, "disagree": 0}, "on_each_pair's_order": {"agree": 1, "disagree": 0}, "mean_difference": 2.77, "mean_absolute_difference_as_percent_of_the_mean_size": 37.2, "mean_absolute_difference_in_changes_between_members_as_percent_of_their_mean_size": 24.8}}}]}